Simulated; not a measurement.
{"series": "Loss of I from MI3 as a radical, in the gas", "what_changes": "the central atom, M", "about": "These values are gathered from the members' own records, and the series may have further members that aren't given here. A pair of members is compared in the methods that have both. The methods disagree on it if two put it in opposite orders, each by more than any stated margin, and it's otherwise too close to tell if one is within that margin. Signs are counted likewise. A percentage is null where the mean size is within the margin. Agreement between methods doesn't show that they're right.", "quantities": [{"quantity": "the reaction's enthalpy at 298 K, in kJ/mol", "methods_and_checks": [{"for": ["YI3", "LaI3", "LuI3", "TiI3", "ZrI3", "HfI3", "VI3", "NbI3", "TaI3", "CrI3", "MoI3", "WI3", "MnI3", "ReI3", "FeI3", "RuI3", "CoI3", "RhI3", "IrI3", "PtI3"], "about": "Single points, in Gaussian bases, on PBE0-D3(BJ) structures, with shared vibrational and spin–orbit terms. CCSD(T) is in a triple-zeta basis, with MP2's correction to quadruple zeta. A member may never have been made. The check that follows covers only the members that are marked as within it. On 30 measured transition metals' bond enthalpies (nearly all to F, Cl or methyl, and none of them to Zr or Hf), ωB97M-V is off by a mean of 18 kJ/mol (4.8%), and passes the marks that were set beforehand."}, {"for": ["AlI3", "GaI3", "InI3", "CI3", "SiI3", "GeI3", "SnI3", "PbI3", "NI3", "PI3", "AsI3", "SbI3", "BiI3"], "about": "Single points, in Gaussian bases, on PBE0-D3(BJ) structures, with shared vibrational and spin–orbit terms. CCSD(T) is in a triple-zeta basis, with MP2's correction to quadruple zeta. A member may never have been made. The check that follows covers only the members that are marked as within it. On 36 measured main-group bond enthalpies (nearly all to H, halogens or alkyls, and none of them to Ga or In), ωB97M-V is off by a mean of 10 kJ/mol (3.1%), and passes the marks that were set beforehand."}], "members": [{"member": "YI3", "ωB97M-V": 364.4, "PBE0-D3(BJ)": 369.1, "r²SCAN-D4": 372.5, "ωB97M(2)": 369.0, "CCSD(T)": 374.5}, {"member": "LaI3", "ωB97M-V": 372.8, "PBE0-D3(BJ)": 372.8, "r²SCAN-D4": 372.5, "ωB97M(2)": 379.2, "CCSD(T)": 373.0}, {"member": "LuI3", "ωB97M-V": 358.9, "PBE0-D3(BJ)": 362.7, "r²SCAN-D4": 369.1, "ωB97M(2)": 359.7, "CCSD(T)": 364.5}, {"member": "TiI3", "note": "It's within the check. ωB97M-V's reaction energy is 39 kJ/mol below CCSD(T)'s 319 (both electronic), so the main value is unsure.", "ωB97M-V": 249.5, "PBE0-D3(BJ)": 279.2, "r²SCAN-D4": 298.9, "ωB97M(2)": 285.0, "CCSD(T)": 288.6}, {"member": "ZrI3", "note": "In ωB97M-V the broken-symmetry singlet (a mixture of spins, with ⟨S²⟩ = 0.89 in ωB97M-V) of ZrI2 is only 8 kJ/mol higher, which is too little to be sure of its spin.", "ωB97M-V": 344.5, "PBE0-D3(BJ)": 356.2, "r²SCAN-D4": 358.3, "ωB97M(2)": 361.0, "CCSD(T)": 363.6}, {"member": "HfI3", "note": "In ωB97M-V, HfI2 is a mixture of spins (⟨S²⟩ is 0.33, against 0.00 for a pure singlet), and its energy isn't corrected for that.", "ωB97M-V": 329.8, "PBE0-D3(BJ)": 358.7, "r²SCAN-D4": 367.5, "ωB97M(2)": 356.4, "CCSD(T)": 346.7}, {"member": "VI3", "note": "It's within the check. ωB97M-V's reaction energy is 37 kJ/mol below CCSD(T)'s 238 (both electronic), so the main value is unsure. The DFT code warned of VI3 in CCSD(T) (large singles, reference not lowest), so that method's value is less sure. The DFT code warned of VI2 in CCSD(T) (reference not lowest), so that method's value is less sure.", "ωB97M-V": 170.5, "PBE0-D3(BJ)": 200.4, "r²SCAN-D4": 224.4, "ωB97M(2)": 209.8, "CCSD(T)": 207.1}, {"member": "NbI3", "ωB97M-V": 269.2, "PBE0-D3(BJ)": 284.0, "r²SCAN-D4": 288.8, "ωB97M(2)": 284.8, "CCSD(T)": 282.9}, {"member": "TaI3", "note": "It's within the check. In ωB97M-V the broken-symmetry doublet (a mixture of spins, with ⟨S²⟩ = 1.20 in ωB97M-V) of TaI2 is only 8 kJ/mol higher, which is too little to be sure of its spin.", "ωB97M-V": 308.4, "PBE0-D3(BJ)": 317.9, "r²SCAN-D4": 321.3, "ωB97M(2)": 321.1, "CCSD(T)": 317.7}, {"member": "CrI3", "note": "It's within the check. ωB97M-V's reaction energy is 42 kJ/mol below CCSD(T)'s 197 (both electronic), so the main value is unsure. CCSD(T) is unsure for CrI3, whose T1 diagnostic is 0.042. The DFT code warned of CrI3 in CCSD(T) (reference not lowest), so that method's value is less sure. The DFT code warned of CrI2 in CCSD(T) (reference not lowest), so that method's value is less sure.", "ωB97M-V": 121.7, "PBE0-D3(BJ)": 155.4, "r²SCAN-D4": 183.8, "ωB97M(2)": 165.0, "CCSD(T)": 164.0}, {"member": "MoI3", "note": "It's within the check.", "ωB97M-V": 229.1, "PBE0-D3(BJ)": 250.0, "r²SCAN-D4": 255.9, "ωB97M(2)": 257.1, "CCSD(T)": 252.3}, {"member": "WI3", "note": "It's within the check.", "ωB97M-V": 277.6, "PBE0-D3(BJ)": 293.1, "r²SCAN-D4": 295.1, "ωB97M(2)": 299.6, "CCSD(T)": 293.2}, {"member": "MnI3", "note": "It's within the check. In ωB97M-V, MnI3 is a mixture of spins (⟨S²⟩ is 6.88, against 6.00 for a pure quintet), and its energy isn't corrected for that.", "ωB97M-V": 70.4, "PBE0-D3(BJ)": 91.1, "r²SCAN-D4": 103.7, "ωB97M(2)": 72.9}, {"member": "ReI3", "note": "It's within the check.", "ωB97M-V": 186.4, "PBE0-D3(BJ)": 207.4, "r²SCAN-D4": 217.4, "ωB97M(2)": 210.2, "CCSD(T)": 198.3}, {"member": "FeI3", "note": "It's within the check. ωB97M-V's reaction energy is 60 kJ/mol below CCSD(T)'s 173 (both electronic), so the main value is unsure. CCSD(T) is unsure for FeI3, whose T1 diagnostic is 0.051.", "ωB97M-V": 85.8, "PBE0-D3(BJ)": 132.0, "r²SCAN-D4": 186.1, "ωB97M(2)": 143.9, "CCSD(T)": 146.0}, {"member": "RuI3", "note": "ωB97M-V's reaction energy is 31 kJ/mol below CCSD(T)'s 191 (both electronic), so the main value is unsure. RuI2 has a degenerate ground state, whose spin–orbit lowering (about 12 kJ/mol to first order) is treated only roughly, and may be missed in part or wholly. Every method shares that error. The DFT code warned of RuI3 in CCSD(T) (reference not lowest), so that method's value is less sure.", "ωB97M-V": 132.9, "PBE0-D3(BJ)": 164.8, "r²SCAN-D4": 192.5, "ωB97M(2)": 172.5, "CCSD(T)": 163.7}, {"member": "CoI3", "note": "It's within the check. In ωB97M-V, CoI3 is a mixture of spins (⟨S²⟩ is 2.89, against 2.00 for a pure triplet), and its energy isn't corrected for that. The methods disagree on the spin of CoI3: the quintet is lower in PBE0-D3(BJ) and r²SCAN-D4 and ωB97M(2). Every value is for the triplet. CoI2 has a degenerate ground state, whose spin–orbit lowering (about 6 kJ/mol to first order) is treated only roughly, and may be missed in part or wholly. Every method shares that error. Its own record has more doubts.", "ωB97M-V": 69.0, "PBE0-D3(BJ)": 90.9, "r²SCAN-D4": 98.7, "ωB97M(2)": 76.0}, {"member": "RhI3", "note": "ωB97M-V's reaction energy is 42 kJ/mol below CCSD(T)'s 225 (both electronic), so the main value is unsure. In ωB97M-V the doublet of RhI2 is only 4 kJ/mol higher, which is too little to be sure of its spin. CCSD(T) is unsure for RhI2, whose T1 diagnostic is 0.044. The DFT code warned of RhI2 in CCSD(T) (reference not lowest), so that method's value is less sure.", "ωB97M-V": 144.5, "PBE0-D3(BJ)": 161.8, "r²SCAN-D4": 176.5, "ωB97M(2)": 195.8, "CCSD(T)": 187.0}, {"member": "IrI3", "note": "ωB97M-V's reaction energy is 31 kJ/mol below CCSD(T)'s 202 (both electronic), so the main value is unsure. The methods disagree on the spin of IrI3: the singlet is lower in ωB97M(2). Every value is for the triplet. IrI2 has a degenerate ground state, whose spin–orbit lowering (about 44 kJ/mol to first order) is treated only roughly, and may be missed in part or wholly. Every method shares that error. The DFT code warned of IrI3 in CCSD(T) (reference not lowest), so that method's value is less sure.", "ωB97M-V": 133.3, "PBE0-D3(BJ)": 170.3, "r²SCAN-D4": 180.7, "ωB97M(2)": 178.1, "CCSD(T)": 164.7}, {"member": "PtI3", "note": "PtI2 has a degenerate ground state, whose spin–orbit lowering (about 18 kJ/mol to first order) is treated only roughly, and may be missed in part or wholly. Every method shares that error. CCSD(T) is unsure for PtI2, whose T1 diagnostic is 0.041. The DFT code warned of PtI2 in CCSD(T) (reference not lowest), so that method's value is less sure.", "ωB97M-V": 110.1, "PBE0-D3(BJ)": 134.3, "r²SCAN-D4": 135.9, "ωB97M(2)": 136.2, "CCSD(T)": 131.3}, {"member": "AlI3", "ωB97M-V": 314.8, "PBE0-D3(BJ)": 313.1, "r²SCAN-D4": 309.1, "ωB97M(2)": 324.3, "CCSD(T)": 323.6}, {"member": "GaI3", "ωB97M-V": 253.1, "PBE0-D3(BJ)": 262.1, "r²SCAN-D4": 257.5, "ωB97M(2)": 272.7, "CCSD(T)": 272.1}, {"member": "InI3", "ωB97M-V": 238.6, "PBE0-D3(BJ)": 242.4, "r²SCAN-D4": 237.5, "ωB97M(2)": 253.2, "CCSD(T)": 247.1}, {"member": "CI3", "note": "It's within the check. The DFT code warned of CI2 in r²SCAN-D4 (unstable start), so that method's value is less sure.", "ωB97M-V": 182.3, "PBE0-D3(BJ)": 201.0, "r²SCAN-D4": 186.8, "ωB97M(2)": 192.2, "CCSD(T)": 179.0}, {"member": "SiI3", "note": "It's within the check.", "ωB97M-V": 131.2, "PBE0-D3(BJ)": 168.2, "r²SCAN-D4": 171.5, "ωB97M(2)": 144.0, "CCSD(T)": 143.8}, {"member": "GeI3", "note": "It's within the check.", "ωB97M-V": 89.9, "PBE0-D3(BJ)": 114.8, "r²SCAN-D4": 117.6, "ωB97M(2)": 99.6, "CCSD(T)": 92.5}, {"member": "SnI3", "note": "It's within the check.", "ωB97M-V": 92.3, "PBE0-D3(BJ)": 111.4, "r²SCAN-D4": 114.9, "ωB97M(2)": 98.2, "CCSD(T)": 91.0}, {"member": "PbI3", "note": "It's within the check.", "ωB97M-V": 46.3, "PBE0-D3(BJ)": 69.9, "r²SCAN-D4": 74.7, "ωB97M(2)": 52.0, "CCSD(T)": 50.1}, {"member": "NI3", "ωB97M-V": 89.8, "PBE0-D3(BJ)": 85.2, "r²SCAN-D4": 73.6, "ωB97M(2)": 104.5, "CCSD(T)": 100.6}, {"member": "PI3", "note": "It's within the check.", "ωB97M-V": 171.6, "PBE0-D3(BJ)": 180.6, "r²SCAN-D4": 173.9, "ωB97M(2)": 181.8, "CCSD(T)": 177.0}, {"member": "AsI3", "note": "It's within the check.", "ωB97M-V": 164.4, "PBE0-D3(BJ)": 183.2, "r²SCAN-D4": 177.6, "ωB97M(2)": 180.7, "CCSD(T)": 176.2}, {"member": "SbI3", "note": "It's within the check.", "ωB97M-V": 183.3, "PBE0-D3(BJ)": 202.4, "r²SCAN-D4": 196.9, "ωB97M(2)": 199.9, "CCSD(T)": 195.3}, {"member": "BiI3", "ωB97M-V": 165.5, "PBE0-D3(BJ)": 187.4, "r²SCAN-D4": 183.4, "ωB97M(2)": 182.7, "CCSD(T)": 180.0}], "agreement": {"margin": 4.0, "all methods": {"on_each_member's_sign": {"agree": 33, "disagree": 0}, "on_each_pair's_order": {"agree": 459, "disagree": 37, "too_close_to_tell": 32}}, "PBE0-D3(BJ) against ωB97M-V": {"on_each_member's_sign": {"agree": 33, "disagree": 0}, "on_each_pair's_order": {"agree": 498, "disagree": 9, "too_close_to_tell": 21}, "mean_difference": 18.8, "mean_absolute_difference_as_percent_of_the_mean_size": 9.8, "mean_absolute_difference_in_changes_between_members_as_percent_of_their_mean_size": 12.2}, "r²SCAN-D4 against ωB97M-V": {"on_each_member's_sign": {"agree": 33, "disagree": 0}, "on_each_pair's_order": {"agree": 466, "disagree": 29, "too_close_to_tell": 33}, "mean_difference": 24.9, "mean_absolute_difference_as_percent_of_the_mean_size": 13.5, "mean_absolute_difference_in_changes_between_members_as_percent_of_their_mean_size": 22.5}, "ωB97M(2) against ωB97M-V": {"on_each_member's_sign": {"agree": 33, "disagree": 0}, "on_each_pair's_order": {"agree": 494, "disagree": 9, "too_close_to_tell": 25}, "mean_difference": 20.2, "mean_absolute_difference_as_percent_of_the_mean_size": 10.3, "mean_absolute_difference_in_changes_between_members_as_percent_of_their_mean_size": 14.6}, "CCSD(T) against ωB97M-V": {"on_each_member's_sign": {"agree": 31, "disagree": 0}, "on_each_pair's_order": {"agree": 430, "disagree": 13, "too_close_to_tell": 22}, "mean_difference": 17.3, "mean_absolute_difference_as_percent_of_the_mean_size": 8.6, "mean_absolute_difference_in_changes_between_members_as_percent_of_their_mean_size": 14.6}}}, {"quantity": "the length of the bond that breaks, in Å", "methods_and_checks": ["Relaxed in PBE0-D3(BJ), in the DFT code. On 33 measured gas-phase bond lengths, PBE0-D3(BJ) is off by a mean of 0.009 Å (0.5%), and passes the marks that were set beforehand."], "members": [{"member": "YI3", "PBE0-D3(BJ)": 2.796}, {"member": "LaI3", "PBE0-D3(BJ)": 2.948}, {"member": "LuI3", "PBE0-D3(BJ)": 2.752}, {"member": "TiI3", "PBE0-D3(BJ)": 2.552}, {"member": "ZrI3", "PBE0-D3(BJ)": 2.686}, {"member": "HfI3", "PBE0-D3(BJ)": 2.666}, {"member": "VI3", "PBE0-D3(BJ)": 2.513}, {"member": "NbI3", "PBE0-D3(BJ)": 2.63}, {"member": "TaI3", "PBE0-D3(BJ)": 2.622}, {"member": "CrI3", "PBE0-D3(BJ)": 2.485}, {"member": "MoI3", "PBE0-D3(BJ)": 2.58}, {"member": "WI3", "PBE0-D3(BJ)": 2.576}, {"member": "MnI3", "PBE0-D3(BJ)": 2.623}, {"member": "ReI3", "PBE0-D3(BJ)": 2.571}, {"member": "FeI3", "PBE0-D3(BJ)": 2.462}, {"member": "RuI3", "PBE0-D3(BJ)": 2.523}, {"member": "CoI3", "PBE0-D3(BJ)": 2.548}, {"member": "RhI3", "PBE0-D3(BJ)": 2.46}, {"member": "IrI3", "PBE0-D3(BJ)": 2.483}, {"member": "PtI3", "PBE0-D3(BJ)": 2.492}, {"member": "AlI3", "PBE0-D3(BJ)": 2.451}, {"member": "GaI3", "PBE0-D3(BJ)": 2.463}, {"member": "InI3", "PBE0-D3(BJ)": 2.639}, {"member": "CI3", "PBE0-D3(BJ)": 2.058}, {"member": "SiI3", "PBE0-D3(BJ)": 2.445}, {"member": "GeI3", "PBE0-D3(BJ)": 2.536}, {"member": "SnI3", "PBE0-D3(BJ)": 2.709}, {"member": "PbI3", "PBE0-D3(BJ)": 2.811}, {"member": "NI3", "PBE0-D3(BJ)": 2.088}, {"member": "PI3", "PBE0-D3(BJ)": 2.448}, {"member": "AsI3", "PBE0-D3(BJ)": 2.553}, {"member": "SbI3", "PBE0-D3(BJ)": 2.716}, {"member": "BiI3", "PBE0-D3(BJ)": 2.794}]}]}